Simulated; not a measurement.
{"formula": "Tl2AgCuS2", "space_group": "Ibam", "property": "spin–orbit splittings at the band edges", "method": {"name": "r²SCAN with spin–orbit coupling", "program": "dft", "known_error": "In our tests on 11 semiconductors with no atom heavier than tellurium, r²SCAN's split-off energies were typically 5% under the measured ones (in Carrier and Wei, arXiv:cond-mat/0403409), while its gaps are usually too narrow, and its spin splittings have had only one test against measurement (Sakano et al., arXiv:1205.3005)."}, "notes": ["The bands, and so the gap, were made self-consistent with spin–orbit coupling, with no atom moved.", "The crystal has an inversion, which with time reversal keeps every level twofold, so no band's spins are split.", "Coordinates of k are in the reciprocal axes of the conventional cell.", "The remaining notes are on the crystal's structure and ground state.", "r²SCAN+rVV10 puts Cu's and Ag's filled d levels too high, so such a compound's gap is typically 0.6 to 1.1 eV too narrow, and can close.", "With spin–orbit coupling a gap in r²SCAN+rVV10 is usually too narrow, so it needn't be nearer the real one than the gap without."], "caution": "Some of these results are doubtful; see the notes after them.", "structure": {"cell": {"a": 5.738, "b": 15.912, "c": 5.727}, "sites": [["Tl", "8j", 0.2359, 0.1724, 0], ["Ag", "4a", 0, 0, 0.25], ["Cu", "4b", 0.5, 0, 0.25], ["S", "8j", 0.2129, 0.4057, 0]], "relaxed_in": "r²SCAN+rVV10", "starting_structure": "a calculated one from the Alexandria database"}, "values": {"r²SCAN_gap_without_the_coupling_eV": 0.49, "r²SCAN_gap_with_the_coupling_eV": 0.39, "valence_top_at": "near k = (0.32, 0.96, 0)", "conduction_bottom_at": "near k = (0.31, 1, 0.3)", "valence_spin_splitting_meV": 0, "valence_spin_splitting_coefficient_α_eV_Å": 0, "conduction_spin_splitting_meV": 0, "conduction_spin_splitting_coefficient_α_eV_Å": 0}, "ground_state": {"method": "r²SCAN+rVV10", "program": "dft", "energy_above_hull_meV_per_atom": 31, "magnetic_order": "none"}, "notes_on_the_results": {"notes": ["In so narrow a gap the coupling may have inverted the bands, which this calculation doesn't check.", "Without the coupling, neither edge is a threefold level that lies clear of the other bands, so no split-off energy is given."]}, "run_times": {"this_property": ["r²SCAN single point, 2 runs (12 atoms): 8 s (32 k-points) and 17 s (147 k-points) on 4 vCPUs (Intel Xeon).", "r²SCAN single point with band energies, 3 runs (12 atoms, 120 k-points): from 12 s (bands at 67 k-points) to 15 s (bands at 110 k-points) on 16 vCPUs (Intel Xeon), summing to 41 s.", "r²SCAN+SOC single point with band energies (12 atoms, 64 k-points, with a search for the band edges over many further k-points): 29 s on 16 vCPUs (Intel Xeon).", "Together these used 20 vCPU-minutes."]}}